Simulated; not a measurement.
{"formula": "KEuPSe4", "space_group": "P2_1/m", "property": "relaxed structure and ground state", "method": {"name": "B3LYP", "program": "our DFT code", "in_general": "The crystal is relaxed with density functional theory in our DFT code, a plane-wave PAW code, using B3LYP, a hybrid functional that was fitted to molecules, with a fifth of exact exchange, with spin. DFT starts from a learned potential's guess (PET-MAD or PET-OMat) where that lies near the starting structure, and from the starting structure too where the guess goes far. A few collinear magnetic orders are tried wherever a moment survives, and the relaxation keeps the starting symmetry unless such an order lowers it. All this is at 0 K, for perfectly ordered crystals, without zero-point energy, spin–orbit coupling, a Hubbard U or long-range dispersion forces. Here r²SCAN relaxes each crystal first and searches its magnetic orders. B3LYP then relaxes it again on a coarser k-mesh, and its energy is corrected to the usual mesh by the change that r²SCAN shows between the two. In HSE06, where we tested it, that leaves an error of about 2 meV per atom in an insulator, and up to 20 in a metal. Where both functionals give a crystal no moments and a gap of over 0.15 eV, and r²SCAN shows that the coarser mesh displaces its structure, that is corrected in the same way.", "caveats": ["With divalent europium a hybrid's gap can depend on the code. In HSE06, on the same structures of 18 such crystals, VASP's gap was 6 to about 75% narrower than that of our DFT code, with a median of 13%. The difference was mostly about 0.2 eV, so it matters most in narrow gaps. Our DFT code is probably nearer to HSE06's own result, since its all-electron and PAW gaps agreed within 3% in three such crystals, though no independent code has confirmed that."]}, "notes": ["Eu's 4f electrons are in the valence. Functionals often place such levels poorly, and we haven't tested B3LYP on them."], "caution": "Some of these results are doubtful; see the notes after them.", "structure": {"cell": {"a": 7.17, "b": 7.223, "c": 9.329, "beta": 106.04}, "sites": [["K", "2e", 0.2616, 0.25, 0.4447], ["Eu", "2e", 0.2642, 0.25, 0.9495], ["P", "2e", 0.712, 0.25, 0.8146], ["Se", "2e", 0.879, 0.25, 0.0535], ["Se", "2e", 0.9033, 0.25, 0.6643], ["Se", "4f", 0.5129, 0.4934, 0.7715]], "relaxed_in": "B3LYP", "starting_structure": "a measured one from the Crystallography Open Database", "before_relaxation": {"space_group": "P2_1/m", "cell": {"a": 6.847, "b": 6.952, "c": 9.044, "beta": 107.68}, "sites": [["K", "2e", 0.2265, 0.25, 0.4305], ["Eu", "2e", 0.2713, 0.25, 0.9525], ["P", "2e", 0.6985, 0.25, 0.8037], ["Se", "2e", 0.8702, 0.25, 0.0529], ["Se", "2e", 0.9007, 0.25, 0.655], ["Se", "4f", 0.4951, 0.5018, 0.7558]]}}, "values": {"volume_Å3_per_atom": 33.16, "density_g_per_cm3": 3.85, "formation_energy_eV_per_atom": -1.133, "band_gap_eV": 2.15, "magnetic_order": "ferromagnetic", "net_spin_moment_μB_per_formula_unit": 7.0, "largest_atomic_spin_moment_μB": 6.93}, "measured": ["Measured at 173 K: a = 6.847 Å, b = 6.952 Å, c = 9.044 Å and β = 107.68° (Aitken et al., Inorganic Chemistry, 2000; COD 4320829). The relaxed volume is 13.2% larger. In the measured cell, the relaxed fractional coordinates put every atom within 0.24 Å of its measured place."], "notes_on_the_results": {"notes": ["Relaxed KEuPSe₄: space group P2_1/m, 14 atoms in the primitive cell, 33.16 Å³ per atom, 3.85 g/cm³", "Neighbours: K has 8 Se at 3.45 to 3.91 Å [1 more Se at 4.49 Å]. Eu has 8 Se (6 at 3.16 to 3.26 and 2 at 3.75 Å) [1 more Se at 4.24 Å]. P has 4 Se (2 at 2.22 and 2 at 2.23 Å). Se1 has 1 P at 2.22 Å, 3 Eu (1 at 3.17 and 2 at 3.75 Å) and 1 K at 3.91 Å. Se2 has 1 P at 2.22 Å, 1 Eu at 3.16 Å and 3 K (1 at 3.70 and 2 at 3.85 Å). Se3 has 1 P at 2.23 Å, 2 Eu at 3.23 and 3.26 Å and 2 K at 3.45 and 3.55 Å. The shortest Eu–P distance is 3.76 Å and K–P 4.02 Å.", "DFT ends in this structure both from the starting structure and from a learned potential's guess. Those two relaxations were in r²SCAN, from whose result B3LYP went on.", "Formation energy: −1.133 eV per atom, from bcc K (space group Im-3m), distorted bcc Eu (space group Cmme, antiferromagnetic in the lowest state that our search found in B3LYP), black P (space group Cmce; measured enthalpies usually start from red P or else from white P, which lies higher) and trigonal Se (space group P3_121).", "Magnetism: undecided, since B3LYP can't rank its best parallel and opposed orders. The results here are for the one that is ferromagnetic, with a net moment of 7.00 μB per formula unit (μ₀M = 0.351 T). The pairs that Se bridges at over 140° are Eu–Se–Eu at 7.22 Å (148°). The moments within atomic spheres, whose radii are about 0.4 of each atom's shortest bond and so grow with it, are Eu 6.93 μB. r²SCAN searched the magnetic orders from ten collinear starts, and its best with opposed spins was then relaxed in B3LYP, as were parallel spins. In B3LYP it lies 0.1 meV per Eu below them, which is too little to rank them. In r²SCAN itself, the best order with opposed spins lies 0.1 meV per Eu below parallel spins.", "r²SCAN had relaxed the crystal to 29.63 Å³ per atom.", "Band gap (B3LYP): 2.15 eV on the run's own k-mesh. The search for edges between its points didn't find this state of the orbitals again, so the gap may be smaller."], "on_the_method": {"caveats": ["The search for edges between its points didn't find this state of the orbitals again, so the gap may be smaller."]}}, "run_times": {"this_calculation": ["Our DFT code, r²SCAN single point, 10 runs (spin-polarised): from 14 s (14 atoms, 36 k-points, light settings) to 29 s (28 atoms, 4 k-points) on 4 vCPUs (AMD EPYC), summing to 3.0 min.", "Our DFT code, r²SCAN single point, 15 runs (spin-polarised): from 8 s (28 atoms, 15 k-points, light settings) to 44 s (28 atoms, 50 k-points) on 16 vCPUs, summing to 5.0 min.", "Our DFT code, r²SCAN relaxation, 2 runs (14 atoms, spin-polarised): 17 s (24 k-points, 5 steps) and 25 s (54 k-points, 6 steps) on 16 vCPUs (AMD EPYC).", "Our DFT code, B3LYP single point, 2 runs (14 atoms, spin-polarised): 38 s (18 k-points) and 87 s (8 k-points) on 16 vCPUs.", "Our DFT code, B3LYP single point (28 atoms, 4 k-points, spin-polarised): 25 s on 32 vCPUs (AMD EPYC).", "Our DFT code, PBEsol+U single point, 2 runs (spin-polarised): 8 s (14 atoms, 8 k-points) and 14 s (28 atoms, 9 k-points) on 4 vCPUs (AMD EPYC).", "Our DFT code, B3LYP single point (14 atoms, 8 k-points, spin-polarised): 3.9 min on 16 vCPUs (AMD EPYC).", "Our DFT code, B3LYP single point (28 atoms, 4 k-points, spin-polarised): 5.0 min on 32 vCPUs (AMD EPYC).", "Our DFT code, B3LYP relaxation (14 atoms, 8 k-points, spin-polarised, 7 steps): 2.2 min on 16 vCPUs (AMD EPYC).", "Our DFT code, B3LYP relaxation (28 atoms, 4 k-points, spin-polarised, 8 steps): 95 s on 32 vCPUs (AMD EPYC).", "Our DFT code, r²SCAN single point with band energies, 2 runs (14 atoms, 90 k-points, spin-polarised): 61 s (bands at 103 k-points) and 61 s (bands at 35 k-points) on 16 vCPUs (AMD EPYC).", "Our DFT code, B3LYP single point with band energies (14 atoms, 18 k-points, bands at 3 k-points, spin-polarised): 68 s on 16 vCPUs (AMD EPYC).", "Together these used 8.5 vCPU-hours."]}}